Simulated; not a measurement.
{"formula": "Hf6NbAl5", "space_group": "Cmmm", "property": "electric field gradients and quadrupole couplings", "method": {"name": "r²SCAN", "program": "dft", "known_error": "In our tests on 74 crystals, 83 quadrupole couplings of various elements lay typically 10% from the measured ones, and within 25% four times in five, though small ones can be far off."}, "notes": ["The gradients are for atoms at rest. Vzz is the tensor's principal value of largest size. A coupling is the size of eQVzz/h, for the isotope's tabulated quadrupole moment Q (Stone, IAEA, INDC(NDS)-0833, 2021). A site's number counts its element's sites in the structure's order.", "Spin–orbit coupling is left out, which can move the gradients at and beside Hf. In our tests it moved some heavy elements' by next to nothing, and Bi's in Bi₂Se₃ by over half."], "caution": "Some of these results are doubtful; see the notes after them.", "structure": {"cell": {"a": 4.294, "b": 13.297, "c": 7.93}, "sites": [["Hf", "4k", 0, 0, 0.2499], ["Hf", "8n", 0, 0.3324, 0.2469], ["Nb", "2b", 0.5, 0, 0], ["Al", "2c", 0.5, 0, 0.5], ["Al", "4i", 0, 0.1611, 0], ["Al", "4j", 0, 0.1692, 0.5]], "relaxed_in": "r²SCAN", "starting_structure": "a calculated one from the Alexandria database"}, "values": {"sites": {"Hf1": {"Vzz_1e21_V_per_m2": 11.1, "asymmetry": 0.94, "isotope": "177Hf", "quadrupole_coupling_size_MHz": 905, "highest_NQR_line_MHz": 175}, "Hf2": {"Vzz_1e21_V_per_m2": 11.4, "asymmetry": 0.69, "isotope": "177Hf", "quadrupole_coupling_size_MHz": 930, "highest_NQR_line_MHz": 189}, "Nb": {"Vzz_1e21_V_per_m2": -8.9, "asymmetry": 0.76, "isotope": "93Nb", "quadrupole_coupling_size_MHz": 68.8, "highest_NQR_line_MHz": 10.9}, "Al1": {"Vzz_1e21_V_per_m2": -1.37, "asymmetry": 0.1, "Vzz_axis": "along c", "isotope": "27Al", "quadrupole_coupling_size_MHz": 4.87, "highest_NQR_line_MHz": 1.46}, "Al2": {"Vzz_1e21_V_per_m2": -0.77, "asymmetry": 0.69, "Vzz_axis": "along c", "isotope": "27Al", "quadrupole_coupling_size_MHz": 2.72, "highest_NQR_line_MHz": 0.757}, "Al3": {"Vzz_1e21_V_per_m2": -2.05, "asymmetry": 0.15, "Vzz_axis": "along c", "isotope": "27Al", "quadrupole_coupling_size_MHz": 7.26, "highest_NQR_line_MHz": 2.17}}}, "ground_state": {"method": "r²SCAN", "program": "dft", "energy_above_hull_meV_per_atom": 107, "magnetic_order": "none"}, "notes_on_the_results": {"notes": ["By Löwdin's projections, Al1's p orbital along the axis of Vzz holds 0.87 electrons, and the two across it 0.75 each on average; Al2's p orbital along the axis of Vzz holds 0.84 electrons, and the two across it 0.78 each on average; Al3's p orbital along the axis of Vzz holds 0.88 electrons, and the two across it 0.75 each on average. These counts move charge from anions to cations, so they compare only between sites with like neighbours, and to about 0.03 electron. In our tests an imbalance of under 0.2 electron followed the gradient poorly.", "At Hf1, Hf2 and Nb, a coarser mesh of k-points may change the gradient by up to a quarter, or by 0.04 × 10²¹ V/m² where it is small.", "Where the asymmetry is near 1, Vzz's sign and axis say little."]}, "run_times": {"this_property": ["r²SCAN single point with electric field gradients (12 atoms, 864 k-points): 21 s on 16 vCPUs (Intel Xeon).", "r²SCAN single point with electric field gradients (12 atoms, 384 k-points): 60 s on 4 vCPUs (Intel Xeon).", "r²SCAN single point (12 atoms, 384 k-points): 93 s on 4 vCPUs (Intel Xeon).", "Together these used 16 vCPU-minutes."]}}